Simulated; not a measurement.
{"formula": "Y2ScAlO", "space_group": "P4/mmm", "property": "relaxed structure and formation energy", "method": {"name": "r²SCAN", "program": "dft", "known_error": "On compounds other than oxides and halides in our tests, it missed measured formation enthalpies by 0.06 eV per atom and volumes by 1.6% on average. Its competing phases and elements may have used one too. Put on one zero, their energies agreed within 0.13 meV per atom in nine of ten, but about one magnetic run in fifty ended in another state."}, "notes": ["A learned potential took the relaxation's first steps, and DFT finished it. No distortion of lower symmetry was looked for, except any that an order of spins or orbitals brings, so the crystal may be unstable against one.", "The hull is built from a list of measured and predicted phases of these elements, in the same method. Most of those were relaxed by a learned potential and then loosely by DFT, which in a few left the potential's cell as it was.", "In our tests the cohesive energies of 22 transition metals missed by 0.4 eV per atom on average, and a compound carries its elements' errors in proportion.", "The states at the Fermi level are averaged over about 0.1 eV.", "The formation energy is relative to hcp Y (ferromagnetic in r²SCAN, unlike the real metal; the moments lower that metal by about 40 meV per Y atom), hcp Sc (ferromagnetic in r²SCAN, unlike the real metal; the moments lower that metal by about 40 meV per Sc atom), fcc Al and O₂ molecules.", "Our list of phases has no other structure of this formula, so none was compared."], "values": {"formation_energy_eV_per_atom": -1.502, "energy_above_hull_meV_per_atom": 14, "cohesive_energy_eV_per_atom": 5.24, "band_gap_eV": 0.0, "states_at_fermi_level_per_eV_per_atom": 0.71, "unenhanced_sommerfeld_coefficient_mJ_per_K2_per_mol_of_atoms": 1.67, "density_g_per_cm3": 4.49, "volume_Å3_per_atom": 19.66, "magnetic_order": "none", "dimensions_of_bonding": 3, "is_polar": false, "nearest_neighbours_Å": {"Sc–O": 2.18, "Y–O": 2.38, "Y–Al": 3.22}, "neighbours": {"Y": "2 O at 2.38 Å (180° apart), 4 Sc at 3.22 Å, 4 Al at 3.22 Å and 4 Y at 3.36 Å", "Sc": "2 O at 2.18 Å (180° apart), 8 Y at 3.22 Å and 4 Al at 3.36 Å", "Al": "8 Y at 3.22 Å and 4 Sc at 3.36 Å [cuboctahedron]", "O": "2 Sc at 2.18 Å and 4 Y at 2.38 Å [OSc₂Y₄ octahedron]"}, "lowest_mixture_of_other_formulas": [{"formula": "Y2Al", "space_group": "Pnma", "share_of_atoms": 0.4, "formation_energy_eV_per_atom": -0.336, "structure_is_from": "the Materials Project"}, {"formula": "Sc3AlO", "space_group": "Pm-3m", "share_of_atoms": 0.333, "formation_energy_eV_per_atom": -1.565, "structure_is_from": "OQMD"}, {"formula": "Y2O3", "space_group": "Ia-3", "share_of_atoms": 0.222, "formation_energy_eV_per_atom": -3.871, "structure_is_from": "the Materials Project"}, {"formula": "Y", "share_of_atoms": 0.044}], "energy_above_that_mixture_meV_per_atom": 14}, "structure": {"cell": {"a": 4.754, "c": 4.35}, "sites": [["Y", "2e", 0, 0.5, 0.5], ["Sc", "1a", 0, 0, 0], ["Al", "1c", 0.5, 0.5, 0], ["O", "1b", 0, 0, 0.5]], "relaxed_in": "r²SCAN", "before_relaxation": {"source": "a calculated one from the Alexandria database", "space_group": "P4/mmm", "cell": {"a": 4.772, "c": 4.376}, "sites": [["Y", "2e", 0, 0.5, 0.5], ["Sc", "1a", 0, 0, 0], ["Al", "1c", 0.5, 0.5, 0], ["O", "1b", 0, 0, 0.5]]}}, "notes_on_the_results": {"notes": ["The relaxed crystal is itself among the listed phases, one from Alexandria.", "No lower state came from starting with parallel or opposed spins. The first, coarse run had moments, which died in the relaxation."]}, "run_times": {"relaxation_and_ground_state": ["The learned potential PET-MAD, first guess at the structure, which DFT may not use (5 atoms): 17 s on 4 vCPUs (AMD EPYC).", "r²SCAN single point, 12 runs: from 7 s (5 atoms, 96 k-points, spin-polarised) to 25 s (10 atoms, 160 k-points, spin-polarised, light settings) on 4 vCPUs (AMD EPYC), summing to 2.5 min.", "r²SCAN relaxation, 2 runs (5 atoms, 384 k-points, spin-polarised, 5 steps): 22 to 23 s each on 4 vCPUs (AMD EPYC).", "r²SCAN single point with band energies (5 atoms, 432 k-points, bands at 210 k-points): 12 s on 4 vCPUs (AMD EPYC).", "Together these used 15 vCPU-minutes."]}}